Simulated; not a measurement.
{"formula": "HfCu2Al5", "space_group": "I4/mmm", "property": "Bader charges", "method": {"name": "r²SCAN, with Bader's analysis of the density", "program": "our DFT code", "known_error": "In our tests on over 100 crystals, our DFT code's and VASP's mean charges of an element differed by 0.01 e in the median, and by about 0.3 e at most, in perchlorates, where our DFT code's match a calculation with all the electrons."}, "notes": ["Sites are numbered by element in the order of the structure's list, and are given only where an element's atoms differ by 0.05 e or more.", "A Bader charge is not an oxidation state: in a salt it's usually smaller, and in an alloy it also counts how the atoms share the space.", "Our own script averages the atoms' charges, and gives any maximum of the density on a bond between two like atoms of a non-metal or metalloid to those atoms.", "Electrons between the atoms, as in an electride, count as an atom's unless the density has a maximum there.", "The values leave out spin–orbit coupling."], "structure": {"cell": {"a": 4.051, "c": 14.484}, "sites": [["Hf", "2a", 0, 0, 0], ["Cu", "4e", 0, 0, 0.2448], ["Al", "2b", 0, 0, 0.5], ["Al", "8g", 0, 0.5, 0.1429]], "relaxed_in": "r²SCAN", "starting_structure": "a calculated one, made by putting other elements into a structure from the Materials Project or the Crystallography Open Database and relaxing it with the learned potential PET-OMat"}, "values": {"mean_charges_e": {"Hf": 0.67, "Cu": -1.63, "Al": 0.52}, "charges_of_unlike_sites_e": {"Al1": -0.16, "Al2": 0.69}, "mean_basin_volumes_Å3": {"Hf": 17.2, "Cu": 18.6, "Al": 12.9}}, "ground_state": {"method": "r²SCAN", "program": "our DFT code", "energy_above_hull_meV_per_atom": 24, "magnetic_order": "none"}, "run_times": {"this_property": ["Our DFT code, r²SCAN single point with Bader charges (8 atoms, 800 k-points): 25 s on 4 vCPUs (AMD EPYC)."]}}